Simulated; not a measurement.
{"formula": "Ba4RhAsI2", "space_group": "P2/m", "property": "refractive index and optical absorption", "method": {"name": "r²SCAN+rVV10 by independent particles, moved to HSE06's gap, without excitons, local fields, phonons or spin–orbit coupling", "program": "dft", "known_error": "In our tests on 54 crystals with direct gaps over 1.2 eV, it missed the refractive index measured below the gap by 3% on average, while Abbe numbers were about a quarter too high, and absorption near the edge was often only half the measured."}, "notes": ["If p, d or f levels of I form a band edge, spin–orbit coupling mixes them, which can brighten a weak or forbidden transition, though not one that parity forbids, and can shrink the spread between polarisations.", "The onsets share the error of HSE06's gap. In our tests on 13 compounds of Ru, Rh or Os without moments, to which it gave under 2.3 eV, HSE06's gap was always wider than the measured one, by 0.35 eV on average.", "Coordinates of k are in the reciprocal axes of the conventional cell."], "caution": "The crystal's structure or ground state is in some doubt; see the notes after the results.", "values": {"refractive_index_at_long_wavelengths": 2.77, "electronic_permittivity": 7.65, "refractive_index_at_589_nm": 3.56, "refractive_index_at_589_nm_by_polarisation": {"along b": 3.26, "perpendicular to the ab plane": 3.4, "along a": 4.01}, "birefringence_at_long_wavelengths": 0.139, "birefringence_at_589_nm": 0.741, "abbe_number": null, "onset_of_direct_absorption_at_1_per_μm_eV": 1.56, "onset_above_band_gap_eV": 0.34, "onset_of_direct_absorption_at_10_per_μm_eV": 1.87, "direct_absorption_at_589_nm_per_μm": 19, "efficiency_of_an_ideal_solar_cell_0.5_μm_thick_by_direct_absorption_percent": 22.7}, "structure": {"cell": {"a": 8.074, "b": 4.686, "c": 8.704, "beta": 108.13}, "sites": [["Ba", "2m", 0.2531, 0, 0.8009], ["Ba", "2n", 0.2271, 0.5, 0.1985], ["Rh", "1a", 0, 0, 0], ["As", "1e", 0.5, 0.5, 0], ["I", "1f", 0, 0.5, 0.5], ["I", "1g", 0.5, 0, 0.5]], "relaxed_in": "r²SCAN+rVV10", "starting_structure": "a calculated one from the Alexandria database"}, "ground_state": {"method": "r²SCAN+rVV10", "program": "dft", "energy_above_hull_meV_per_atom": 0, "magnetic_order": "none"}, "notes_on_the_results": {"notes": ["Every transition is moved up by 0.17 eV, which makes the least direct gap 1.51 eV, as in HSE06. The band gap in HSE06 is 1.22 eV, and without phonons nothing is absorbed between the two.", "The transition across r²SCAN+rVV10's least direct gap, at the zone-boundary point k = (0.5, 0, 0), is weak: its Kane energy 2|p|²/m is 0.69 eV, as a mean over polarisations. The first transition at that point whose mean Kane energy is 1 eV or more lies 0.70 eV higher.", "Some polarisation reaches 1 per μm at 1.52 eV, and at 1.71 eV all of them do, a spread of 0.19 eV. The first polarisation lies at 31° from a and the last at 23° from c, 80° apart.", "Up to 9 eV, the mean ε₂, smoothed by 0.1 eV, has peaks of 10 at 2.6 eV and 5.4 at 5.8 eV.", "Light of 589 nm lies above the direct gap, so the index there is the real part of a complex one, which we haven't tested and which can change fast with the wavelength. The mean index doesn't rise from 656 nm to 486, where it is 3.59 and 3.14, so it has no Abbe number.", "Sunlight (AM1.5G) offers 39.2 mA/cm² above the band gap of 1.22 eV, of which a film 500 nm thick on a mirror, with no reflection at its front, absorbs 27.1 by direct transitions. With only the radiative loss of a perfect absorber with that gap, a film's efficiency would be 22.7%.", "The remaining notes are on the crystal's structure and ground state.", "In our tests on compounds of Rh, Ir, Pd, Pt or Au with oxygen or a halogen, so narrow a gap in r²SCAN+rVV10 was typically 45 to 65% narrower than HSE06's, which may itself be too wide."]}, "run_times": {"this_property": ["HSE06 single point with band energies (8 atoms, 50 k-points, bands at 9 k-points): 34 s on 16 vCPUs (Intel Xeon).", "r²SCAN+rVV10 single point with independent-particle optics (8 atoms, 54 k-points, 131 bands, k·p interpolation between the k-points): 56 s on 4 vCPUs (Intel Xeon).", "r²SCAN+rVV10 single point with independent-particle optics (8 atoms, 54 k-points, 1 k-point for the optics, 40 empty bands): 85 s on 4 vCPUs (Intel Xeon).", "Together these used 18 vCPU-minutes."]}}